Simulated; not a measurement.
{"formula": "HfZrCuGe4", "space_group": "Cmcm", "property": "plasma frequency and Fermi velocity", "method": {"name": "r²SCAN", "program": "The DFT code and BoltzTraP2 26.3.1", "known_error": "In our tests on 28 metals, its plasma frequencies missed the measured ones by 13% in the median and were mostly too high, most of all in the magnets Fe and FeSn, at 1.7 and 2.6 times the measured."}, "notes": ["BoltzTraP2 interpolated the bands from 2729 irreducible k-points. The sums over the Fermi surface are at 300 K, without spin–orbit coupling. The plasma frequency is Drude's, unscreened. All electrons are taken to have one mean free path λ, which isn't calculated. Correlations that make electrons heavier are left out."], "values": {"plasma_frequency_eV": 3.6, "rms_fermi_velocity_1e5_m_per_s": 5.81, "resistivity_times_mean_free_path_1e-16_ohm_m2": 23.3, "lowest_plasma_frequency_eV": 2.27, "highest_plasma_frequency_eV": 4.23, "resistivity_times_mean_free_path_along_best_axis_1e-16_ohm_m2": 17.4, "resistivity_times_mean_free_path_along_worst_axis_1e-16_ohm_m2": 49.7}, "structure": {"cell": {"a": 3.785, "b": 33.443, "c": 3.765}, "sites": [["Hf", "4c", 0, 0.0474, 0.25], ["Zr", "4c", 0, 0.3228, 0.25], ["Cu", "4c", 0, 0.7499, 0.25], ["Ge", "4c", 0, 0.2031, 0.25], ["Ge", "4c", 0, 0.4731, 0.25], ["Ge", "4c", 0, 0.6123, 0.25], ["Ge", "4c", 0, 0.8874, 0.25]], "relaxed_in": "r²SCAN", "starting_structure": "a calculated one, made by putting other elements into a structure from the Materials Project or the Crystallography Open Database and relaxing it with the learned potential PET-OMat"}, "ground_state": {"method": "r²SCAN", "program": "dft", "energy_above_hull_meV_per_atom": 2, "magnetic_order": "none"}, "notes_on_the_results": {"notes": ["The plasma frequency is 4.23 eV along a, 3.99 along c and 2.27 along b, with a root mean square of 3.60. On their own k-mesh, these sums have 0.25 states per eV and atom at the Fermi level.", "The resistivity times λ is 17.4 × 10⁻¹⁶ Ω m² along a, 19.6 along c and 49.7 along b, with a harmonic mean of 23.3."]}, "run_times": {"this_property": ["r²SCAN single point with band energies, 11 runs (14 atoms, 216 k-points): from 14 s (bands at 65 k-points) to 67 s (bands at 909 k-points) on 16 vCPUs (AMD EPYC), summing to 7.7 min.", "BoltzTraP2, band interpolation and Boltzmann transport, 5 runs (14 atoms): from 3 s (7 bands, 189 irreducible k-points) to 45 s (7 bands, 2,729 irreducible k-points) on 4 vCPUs (AMD EPYC), summing to 63 s.", "Together these used 2.1 vCPU-hours."]}}